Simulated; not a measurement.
{"formula": "YMgSe2", "space_group": "R3m", "property": "optical response and colour of a metal", "method": {"name": "r²SCAN", "program": "dft", "known_error": "In our tests on 21 metals, its reflectance near 633 nm missed the measured one by 4 percentage points in the median, but by 19 to 28 in copper, TiN and AuAl₂, and in an earlier test by 38 in VN."}, "notes": ["The spectrum is that of independent particles, without local fields or spin–orbit coupling. The free electrons' damping isn't calculated, but taken as 0.1 eV. The transitions between bands are smeared by 0.1 eV, and their lifetimes, which would smooth peaks and dips, are left out.", "A reflectance is a flat surface's at normal incidence, and the colour is that of its mirror reflection in daylight. They and ε are means over polarisations. The film is free-standing and has that mean ε, and the sunlight is AM1.5G. The sphere is far smaller than the wavelength, and a value for a range is a mean over photon energy. The dip is the lowest clear local minimum from 390 to 750 nm, and its place is only rough.", "These are the figures of the magnetic order that is given, and can change much with that order. The plasma energy and colour can be far off if the moments are false.", "The remaining notes are on the crystal's structure and ground state.", "r²SCAN can give a metal moments that are too large, or that the real one lacks, and can choose the wrong order."], "caution": "Some of these results are doubtful; see the notes after them.", "values": {"unscreened_plasma_energy_of_free_electrons_eV": null, "polarisation_of_plasmon_and_onset": "none, as they are those of the mean ε", "lowest_plasmon_eV": null, "interband_onset_eV": 1.29, "reflectance_percent": {"450 nm": 20, "550 nm": 30, "633 nm": 29, "650 nm": 29}, "permittivity_at_633_nm": {"ε1": 9.3, "ε2": 4.4}, "dip_in_reflectance": {"wavelength_nm": 450, "reflectance_percent": 20}, "interband_ε2": {"0.5 eV": 0.0, "0.75 eV": 0.0, "1 eV": 0.0, "1.25 eV": 0.44, "1.5 eV": 5.9, "2 eV": 4.6, "3 eV": 3.2, "5 eV": 7.2}, "colour_CIELAB": {"L*": 62, "a*": -6, "b*": 11, "C*": 13}, "sunlight_absorbed_by_an_opaque_piece_percent": 72, "daylight_through_a_10_nm_film_percent": 53, "width_of_hyperbolic_range_eV": 0.0, "absorption_of_a_small_sphere_in_water_um2_per_um3": {"400 to 700 nm": 9.2, "700 to 1350 nm": 1.8}, "mean_interband_ε2_from_800_to_2500_nm": 1.1}, "structure": {"cell": {"a": 3.876, "c": 20.822}, "sites": [["Y", "3a", 0, 0, 0], ["Mg", "3a", 0, 0, 0.1678], ["Se", "3a", 0, 0, 0.5745], ["Se", "3a", 0, 0, 0.7576]], "relaxed_in": "r²SCAN", "starting_structure": "a calculated one from the Alexandria database"}, "ground_state": {"method": "r²SCAN", "program": "dft", "energy_above_hull_meV_per_atom": 72, "magnetic_order": "ferromagnetic", "kind_of_order_is_decided_in_this_method": false}, "notes_on_the_results": {"notes": ["In this method it is a semimetal, whose few free carriers depend on how the Fermi level is smeared. Their plasma energy comes out about 0.7 eV (0.8 across c and 0.5 along c), which is too rough to count as a value, and the plasmon gets none either.", "Up to 8 eV, the mean ε₂ of the transitions between bands has local peaks of 5.9 at 1.6 eV, 6.7 at 2.4 eV and 13 at 5.7 eV. It first reaches 1 at 1.29 eV.", "At 633 nm, depending on the polarisation, it reflects 31% across c and 26% along c, a contrast of 5 points.", "Between 0.5 and 5 eV, a small sphere of it in water absorbs with its most prominent peak at 2.64 eV, where its cross-section for each volume is 17 μm² per μm³ and ε is 3.1 + 5.4i for the polarisation that absorbs most. The sphere's plasmon needs ε₁ near −3.5 and a small ε₂.", "The remaining notes are on the crystal's structure and ground state.", "The magnetic order is undecided, since the lowest states are too close to rank with confidence.", "The Y ions lie on a symmetry axis and, by a rough count from the net moment, may have their d level partly filled, and no run started from a Jahn–Teller distortion that alternates from ion to ion. So r²SCAN could have missed a gap that needs such a distortion, or an order of the orbitals or charges."]}, "run_times": {"this_property": ["r²SCAN single point with independent-particle optics (4 atoms, 3,136 k-points, 59 bands, k·p interpolation between the k-points, spin-polarised): 53 s on 16 vCPUs (Intel Xeon)."]}}